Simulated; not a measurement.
{"material": "amorphous SiO₂/largely crystalline HfO₂ with an oxide layer of 50% V and 50% Y", "family": "dipole layers between amorphous silica and largely crystalline hafnia", "design": {"dopant": "V", "codopant": "Y", "share": 50}, "added_cations_1e14_per_cm2": {"V": 3.63, "Y": 3.63}, "method": "Learned potentials made this structure. NEP89 quenched the two films, and PET-MAD relaxed them, and then, with every mass set to 25 u, melted the middle of the stack at 5000 K, held it at 3200 K for 4.5 ps, cooled it to 1400 K in 9 ps and then to 100 K, and relaxed it. r²SCAN at 500 eV (PAW, Γ point, dipole correction) then relaxed it for up to 12 steps, towards 0.12 eV/Å. Atoms tagged 0 stayed where the potentials put them, and those tagged 2 moved as one body. The undoped stacks' and crystalline oxides' values were calculated beforehand in the DFT code, with the same PAW files. A threshold shift is the vacuum step of a blank, which is the same stack with a layer of HfO₂, less this stack's.", "check_against_measurements": "This method missed its check: for six elements, differences between mean shifts were 0.32 V off, where 0.25 was allowed and predicting no change gives 0.44. That supports a large change's direction, and not its size. The other quantities are unchecked. No measured shift was compared for V. Measured with Y alone, in other stacks: −0.14 V for 0.1 nm of its oxide, and −0.22 V for 0.7 nm (Zheng et al., IEEE Transactions on Electron Devices, 2022).", "limits": "There is no silicon channel, gate metal or fixed charge, and the layer was put at the interface by hand. The potentials have no explicit long-range electrostatics. PET-MAD's energies favour large dipoles more than r²SCAN's do, so it probably exaggerates differences between layers. The slab's free faces can set its gap. The melt's height is fixed by an assumed volume for each oxide, which the added thickness mostly repeats.", "note": "This is one small glass. Its step scatters from glass to glass by 0.6 to 1.2 V, depending on the layer, so only the mean of many is a prediction. A state's shares are as the DFT code divides it among the atoms, and another division would give other shares.", "zero_of_the_shifts": "The blank only adds HfO₂ to HfO₂, which should shift nothing, yet its vacuum step lies 0.26 ± 0.05 V from that of the stack with no layer, for an unknown cause. So the zero of these shifts is unsure by about that much, and those from the blank were mostly more negative than the measured ones. This layer's mean shift is negative from the blank and positive from the stack with no layer, so the calculation doesn't show which way it moves a threshold.", "threshold_shift_of_all_cells_V": {"mean": -0.261, "standard_error": 0.068, "cells": 127, "mean_from_the_stack_with_no_layer": 0.007}, "r2SCAN": {"vacuum_step_hafnia_less_silica_eV": -0.812, "slab_gap_eV": 1.651, "highest_filled_state_shares": {"O": 0.96, "Si": 0.0, "Hf": 0.04, "V": 0.0, "Y": 0.0}, "lowest_empty_state_shares": {"O": 0.29, "Si": 0.01, "Hf": 0.0, "V": 0.69, "Y": 0.01}, "threshold_shift_V": -0.215, "largest_force_left_eV_per_angstrom": 0.108, "dopants": {"V": {"effective_coordination_number": 3.98, "oxygen_bond_angstrom": 1.729, "share_of_its_oxygens_on_Si": 0.19, "share_of_its_oxygens_on_Hf": 0.62}, "Y": {"effective_coordination_number": 5.38, "oxygen_bond_angstrom": 2.262, "share_of_its_oxygens_on_Si": 0.17, "share_of_its_oxygens_on_Hf": 0.78}}, "Si_O_Si_bridges": 43, "oxygens_on_one_Si": 10, "O_O_bonds": 0}, "structure_from_the_learned_potentials": {"cell_angstrom": [10.5, 10.5, 30.0], "elements": "O Si O Si O O O O O O Si O Si O O O O Si O Si O O O Si O O Si O O O O Si Si Si O O Si O Si O O O O O O O Si Si Si O Si O Si Si O Si O O O O Si O Si Si O O O O O O Si O O Hf O O O O O O O Hf O O Hf O O Hf Hf Hf Hf O O O O O Hf O O O O O Hf O Hf Hf Hf O Hf O Hf Hf O O O Hf O Hf Hf O O O O Hf O O O O O O Hf O O Hf O O Hf O O Hf Hf O O O O O V O O Y Y O O O O O Y O O V O O V O O V Y O", "tags": "100011000101101101011011100110011111000111001110001001111000010000000100112112122211122211122211212112212121122112112112212212222112221121122211111111111111111111111111", "positions_angstrom": [[1.161, 3.255, 10.537], [8.499, 0.38, 6.628], [6.005, 5.307, 8.221], [9.253, 5.872, 7.163], [7.658, 3.493, 12.71], [6.846, 3.488, 10.159], [2.183, 1.842, 8.409], [8.112, 10.235, 8.072], [0.698, 2.908, 6.489], [6.236, 8.738, 8.983], [9.8, 2.844, 7.336], [8.186, 5.527, 10.818], [1.018, 1.98, 9.532], [5.594, 0.103, 7.602], [3.072, 4.182, 12.208], [10.287, 9.337, 14.974], [1.512, 9.627, 8.078], [6.613, 8.865, 10.529], [10.091, 1.973, 8.672], [8.88, 6.866, 10.139], [4.357, 4.308, 9.916], [7.318, 10.379, 5.616], [6.736, 0.077, 10.41], [4.215, 5.016, 11.379], [9.617, 7.101, 13.605], [7.854, 5.862, 6.331], [1.434, 7.113, 6.314], [1.578, 7.525, 12.914], [2.952, 8.505, 9.974], [1.994, 0.681, 6.049], [9.397, 4.352, 7.702], [0.267, 6.771, 12.462], [10.304, 0.344, 14.363], [1.448, 3.882, 12.033], [0.556, 5.169, 12.335], [5.4, 8.405, 11.471], [5.011, 2.874, 6.413], [5.503, 6.865, 6.113], [4.252, 7.87, 6.121], [7.991, 8.093, 10.759], [4.346, 5.332, 16.586], [1.31, 0.675, 10.507], [9.069, 6.907, 8.427], [4.816, 9.271, 5.405], [10.288, 7.111, 10.912], [3.661, 6.536, 11.4], [7.183, 4.407, 11.487], [2.5, 8.381, 8.469], [2.096, 2.129, 6.805], [8.59, 2.023, 6.606], [3.818, 8.126, 11.269], [5.71, 4.23, 5.832], [5.738, 3.947, 9.097], [0.511, 3.018, 14.726], [0.521, 1.448, 15.334], [9.162, 8.08, 14.834], [0.991, 2.802, 13.15], [1.685, 7.072, 7.934], [0.053, 6.23, 6.195], [9.991, 10.393, 6.322], [1.025, 9.971, 6.548], [5.724, 5.032, 11.984], [6.66, 10.376, 8.784], [6.28, 5.552, 6.62], [3.852, 8.416, 7.588], [5.303, 1.534, 5.531], [3.381, 3.003, 6.379], [5.571, 2.79, 7.958], [1.128, 8.597, 5.719], [9.314, 7.441, 16.343], [5.718, 0.02, 5.979], [2.946, 6.941, 5.628], [7.145, 5.499, 16.548], [6.151, 9.525, 15.489], [6.402, 9.273, 22.775], [6.559, 6.166, 19.031], [3.182, 0.82, 19.162], [6.399, 4.026, 22.776], [7.853, 2.501, 16.623], [8.152, 3.7, 24.587], [8.152, 8.951, 24.588], [4.65, 5.14, 23.07], [9.427, 0.94, 18.478], [8.713, 8.248, 19.434], [9.957, 0.985, 20.43], [9.9, 9.274, 22.772], [1.158, 1.258, 24.535], [8.15, 10.389, 23.062], [2.854, 5.995, 20.208], [9.832, 7.04, 20.54], [7.775, 2.523, 14.47], [9.904, 1.3, 22.581], [4.652, 1.258, 24.534], [2.898, 4.027, 22.777], [7.99, 0.363, 20.927], [8.138, 3.24, 19.51], [4.652, 10.388, 23.063], [0.493, 3.779, 17.878], [1.149, 3.698, 24.595], [5.003, 10.456, 20.875], [0.92, 0.033, 13.133], [6.401, 6.55, 22.585], [2.9, 7.804, 24.166], [8.387, 5.347, 20.934], [2.9, 2.551, 24.162], [2.254, 4.256, 17.303], [9.901, 2.554, 24.163], [4.65, 5.231, 20.891], [2.86, 0.362, 17.065], [1.146, 8.951, 24.589], [1.151, 5.138, 23.069], [7.852, 7.157, 17.928], [7.704, 8.679, 14.563], [2.903, 1.304, 22.574], [6.384, 1.059, 18.866], [2.524, 9.465, 19.92], [4.647, 3.698, 24.59], [6.588, 4.592, 20.144], [9.944, 4.116, 19.539], [9.904, 4.023, 22.776], [8.144, 1.261, 24.532], [0.942, 5.344, 20.831], [1.157, 6.51, 24.538], [1.15, 10.39, 23.061], [9.502, 3.528, 14.799], [2.905, 6.554, 22.582], [2.899, 9.278, 22.78], [9.9, 6.55, 22.585], [8.153, 6.51, 24.54], [5.53, 2.622, 20.616], [4.259, 2.486, 19.012], [6.399, 1.3, 22.576], [4.652, 8.948, 24.588], [6.402, 7.802, 24.167], [3.675, 7.831, 19.574], [5.758, 3.72, 18.222], [9.901, 7.806, 24.164], [0.359, 2.631, 20.421], [2.277, 7.89, 16.271], [6.399, 2.553, 24.16], [8.153, 5.14, 23.067], [4.651, 6.507, 24.544], [3.036, 3.956, 19.239], [4.676, 8.34, 14.932], [3.227, 9.367, 12.207], [8.887, 0.923, 13.926], [5.853, 4.49, 16.604], [7.633, 10.46, 16.803], [2.988, 0.358, 15.066], [2.606, 8.702, 14.381], [4.252, 7.566, 17.235], [6.01, 0.951, 14.618], [1.12, 7.843, 20.056], [1.751, 3.836, 15.372], [3.211, 1.48, 12.404], [2.256, 6.092, 18.183], [4.166, 2.072, 14.516], [4.481, 9.89, 17.137], [1.013, 10.359, 20.94], [7.888, 1.264, 17.764], [3.511, 2.392, 16.993], [1.615, 9.641, 18.15], [6.303, 0.99, 20.634], [9.749, 6.068, 18.74], [6.423, 8.164, 17.067], [2.171, 0.308, 11.975], [0.695, 7.649, 17.665], [5.858, 3.515, 15.145]]}, "structure_after_r2SCAN": {"cell_angstrom": [10.5, 10.5, 30.0], "elements": "O Si O Si O O O O O O Si O Si O O O O Si O Si O O O Si O O Si O O O O Si Si Si O O Si O Si O O O O O O O Si Si Si O Si O Si Si O Si O O O O Si O Si Si O O O O O O Si O O Hf O O O O O O O Hf O O Hf O O Hf Hf Hf Hf O O O O O Hf O O O O O Hf O Hf Hf Hf O Hf O Hf Hf O O O Hf O Hf Hf O O O O Hf O O O O O O Hf O O Hf O O Hf O O Hf Hf O O O O O V O O Y Y O O O O O Y O O V O O V O O V Y O", "tags": "100011000101101101011011100110011111000111001110001001111000010000000100112112122211122211122211212112212121122112112112212212222112221121122211111111111111111111111111", "positions_angstrom": [[1.173, 3.242, 10.472], [8.499, 0.38, 6.628], [6.005, 5.307, 8.221], [9.253, 5.872, 7.163], [7.692, 3.434, 12.655], [6.858, 3.477, 10.134], [2.183, 1.842, 8.409], [8.112, 10.235, 8.072], [0.698, 2.908, 6.489], [6.271, 8.729, 8.975], [9.8, 2.844, 7.336], [8.14, 5.545, 10.806], [1.016, 1.948, 9.52], [5.594, 0.103, 7.602], [3.052, 4.138, 12.171], [10.29, 9.175, 14.899], [1.512, 9.627, 8.078], [6.654, 8.858, 10.523], [10.091, 1.973, 8.672], [8.889, 6.852, 10.133], [4.353, 4.275, 9.9], [7.318, 10.379, 5.616], [6.729, 0.069, 10.408], [4.212, 4.962, 11.37], [9.613, 6.938, 13.539], [7.854, 5.862, 6.331], [1.434, 7.113, 6.314], [1.595, 7.347, 12.911], [2.979, 8.504, 9.964], [1.994, 0.681, 6.049], [9.397, 4.352, 7.702], [0.275, 6.635, 12.424], [10.29, 0.165, 14.262], [1.447, 3.792, 11.984], [0.511, 5.034, 12.312], [5.446, 8.354, 11.445], [5.011, 2.874, 6.413], [5.503, 6.865, 6.113], [4.252, 7.87, 6.121], [8.056, 8.124, 10.74], [4.461, 5.141, 16.475], [1.31, 0.639, 10.485], [9.069, 6.907, 8.427], [4.816, 9.271, 5.405], [10.318, 7.018, 10.882], [3.695, 6.494, 11.355], [7.187, 4.38, 11.474], [2.5, 8.381, 8.469], [2.096, 2.129, 6.805], [8.59, 2.023, 6.606], [3.864, 8.079, 11.234], [5.71, 4.23, 5.832], [5.738, 3.947, 9.097], [0.533, 2.827, 14.61], [0.534, 1.267, 15.202], [9.194, 7.906, 14.777], [0.977, 2.646, 13.024], [1.685, 7.072, 7.934], [0.053, 6.23, 6.195], [9.991, 10.393, 6.322], [1.025, 9.971, 6.548], [5.717, 4.961, 11.979], [6.66, 10.376, 8.784], [6.28, 5.552, 6.62], [3.852, 8.416, 7.588], [5.303, 1.534, 5.531], [3.381, 3.003, 6.379], [5.571, 2.79, 7.958], [1.128, 8.597, 5.719], [9.414, 7.237, 16.263], [5.718, 0.02, 5.979], [2.946, 6.941, 5.628], [7.267, 5.228, 16.434], [6.181, 9.31, 15.44], [6.403, 8.922, 22.642], [6.622, 5.892, 18.906], [3.3, 0.475, 19.047], [6.4, 3.676, 22.643], [7.838, 2.299, 16.497], [8.153, 3.349, 24.454], [8.152, 8.601, 24.455], [4.65, 4.79, 22.937], [9.429, 0.732, 18.345], [8.99, 7.971, 19.237], [9.975, 0.584, 20.289], [9.901, 8.924, 22.638], [1.159, 0.907, 24.402], [8.151, 10.038, 22.928], [2.839, 5.707, 20.051], [9.939, 6.657, 20.429], [7.813, 2.371, 14.374], [9.904, 0.949, 22.447], [4.653, 0.907, 24.401], [2.899, 3.677, 22.644], [7.976, 0.031, 20.78], [8.083, 2.949, 19.299], [4.653, 10.037, 22.929], [0.502, 3.434, 17.731], [1.15, 3.347, 24.462], [4.987, 10.073, 20.755], [0.884, -0.128, 13.02], [6.402, 6.2, 22.452], [2.901, 7.453, 24.033], [8.406, 4.993, 20.799], [2.901, 2.2, 24.029], [2.235, 3.968, 17.19], [9.902, 2.203, 24.03], [4.649, 4.937, 20.744], [2.875, -0.125, 16.999], [1.147, 8.6, 24.456], [1.152, 4.788, 22.936], [7.959, 6.864, 17.817], [7.733, 8.477, 14.507], [2.904, 0.954, 22.441], [6.383, 0.76, 18.741], [2.652, 9.213, 19.956], [4.647, 3.347, 24.457], [6.584, 4.311, 20.013], [9.912, 3.75, 19.377], [9.905, 3.672, 22.642], [8.145, 0.91, 24.399], [0.931, 4.981, 20.678], [1.158, 6.16, 24.405], [1.15, 10.04, 22.928], [9.53, 3.349, 14.719], [2.906, 6.203, 22.449], [2.9, 8.928, 22.647], [9.901, 6.199, 22.452], [8.153, 6.159, 24.407], [5.517, 2.284, 20.482], [4.262, 2.195, 18.841], [6.4, 0.95, 22.443], [4.653, 8.597, 24.455], [6.403, 7.451, 24.034], [3.713, 7.55, 19.422], [5.753, 3.452, 18.088], [9.902, 7.456, 24.031], [0.314, 2.26, 20.273], [2.419, 8.172, 16.409], [6.4, 2.202, 24.027], [8.154, 4.789, 22.934], [4.652, 6.157, 24.411], [3.042, 3.689, 19.094], [4.75, 8.034, 14.892], [3.258, 9.267, 12.215], [8.879, 0.751, 13.81], [5.932, 4.264, 16.497], [7.675, 10.247, 16.707], [2.998, 0.071, 14.992], [2.731, 8.462, 14.328], [4.402, 7.331, 17.209], [6.009, 0.71, 14.572], [1.268, 7.438, 20.045], [1.792, 3.637, 15.232], [3.192, 1.363, 12.421], [2.252, 5.846, 17.956], [4.169, 1.817, 14.574], [4.643, 9.666, 17.049], [1.033, 10.004, 20.86], [7.89, 1.066, 17.661], [3.48, 2.066, 16.878], [1.529, 9.465, 18.314], [6.276, 0.652, 20.501], [9.788, 5.72, 18.615], [6.536, 7.909, 17.005], [2.168, 0.202, 11.941], [0.744, 7.505, 17.675], [5.882, 3.309, 15.031]]}, "run_times": ["melt and quench of 2 cells with the learned potential PET-MAD, 64 runs (168 atoms): 2,280 to 5,525 s each on 4 vCPUs (AMD EPYC, Intel Xeon).", "r²SCAN relaxation, 128 runs (168 atoms): 89 to 735 s each on 16 vCPUs (AMD EPYC, Intel Xeon).", "HSE06 single point, 4 runs (168 atoms): 454 to 712 s each on 16 vCPUs (AMD EPYC)."]}